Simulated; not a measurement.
{"material": "P6₂22 NbGe₂(0001) on I4₁/amd Sn(110)", "family": "joints between two conductors", "design": {"substrate": "Sn", "film": "NbGe2", "fit": 1}, "method": "One abrupt interface between two stoichiometric slabs in vacuum, at 0 K, with the film strained to the substrate. Indices are on the axes of each space group's standard setting. Each crystal was relaxed beforehand in r²SCAN+rVV10 in VASP. The learned potential PET-MAD ranked its faces and endings, and with D3 chose the arrangement, and but for magnetic metals and some other magnets set the film's thinning and inner displacements and each slab's far face, which DFT holds as they are. r²SCAN+rVV10 in our DFT code (PAW, 480 eV, dipole correction) relaxed up to 6 Å on each side of the interface, and the same atoms of each slab alone, for up to three pairs of endings. The values are those of the pair with the highest work of separation less the cost of its two cuts, which is the potential's less what the bare slabs gain in DFT.", "check_against_measurements": {"summary": "The works were compared with published values for 30 pairs. The 6 pairs of solid elements, whose values rest on estimated surface energies, were 0.27 J/m² off (root mean square), but the 24 of a metal on a carbide, nitride or boride, mostly measured as liquid drops and then raised by 28% (the median by which the solid metals' calculated surface energies exceed their liquids' measured surface tensions), were 1.3 J/m² too high on average, and their differences hardly beat predicting none (1.15 against 1.26 J/m²). The work functions of 41 faces, nearly all of elements, were 0.31 eV off, and 0.11 eV too low on average. Works between other compounds, and the distance, are unchecked. About a fifth of the library was added after this comparison: most of its magnets, ordered alloys and semimetals, every crystal of over 24 atoms, and those with Pr, Nd or a noble gas.", "properties": {"work of separation": {"bar": "missed, with an error in a change of 1.18 J/m², against a bar of 0.45 and 1.44 for predicting no change", "least_change_taken_as_resolved": "1.45 J/m²"}, "contact potential": {"bar": "missed, with an error in a change of 0.41 eV, against a bar of 0.30 and 0.82 for predicting no change", "least_change_taken_as_resolved": "0.45 eV"}}}, "warnings": ["Nothing tests how far the two crystals would react in time, or whether this interface could be grown. Other faces, endings or oxygen contents can give very different values."], "substrate": {"formula": "Sn", "space_group": "I4_1/amd", "lattice_lengths_A": [5.836, 5.836, 3.185], "face": "(110)", "cells_in_the_ending": 1, "outer_planes_before_relaxing": "Sn, Sn at 2.1 Å", "bare_work_function_eV": 4.54}, "film": {"formula": "NbGe2", "space_group": "P6_222", "lattice_lengths_A": [4.957, 4.957, 6.768], "face": "(0001)", "cells_in_the_ending": 1, "outer_planes_before_relaxing": "NbGe₂, NbGe₂ at 2.3 Å", "on_the_relaxed_bare_face": "each element's outermost atom lies at a depth of 0.0 Å for Ge and 0.2 Å for Nb", "note": "The lattice lengths are the unstrained crystal's, and the bare levels the strained film's.", "bare_work_function_eV": 4.15}, "fit": "4 cells of NbGe₂(0001) on 6 of Sn(110), with [1-100] along [1-10], in 78.9 Å² and 108 atoms; the film is strained by −3.6% and −3.9% in the plane and +2.1% along its normal", "values": {"work_of_separation_J_per_m2": 1.89, "shortest_distance_across_A": 2.72, "contact_potential_eV": -0.39}, "standard_errors": {}, "definitions": {"work_of_separation_J_per_m2": "The energy to part the interface into two relaxed slabs, with the film still strained.", "shortest_distance_across_A": "The shortest distance between an atom of the substrate and one of the film.", "contact_potential_eV": "The film's work function less the substrate's, on the bare faces that join."}, "search": ["the learned potential PET-MAD, with D3's dispersion, relaxed 32 placings, and has a work of separation of 2.02 J/m² for this one", "Sn ends, before relaxing and in one cell of its face, in Sn, Sn at 2.1 Å", "NbGe₂ ends, before relaxing and in one cell of its face, in NbGe₂, NbGe₂ at 2.3 Å", "NbGe₂ is chiral, and the search may have laid it in either hand"], "other_endings": [], "bonding": "shortest distance across 2.72 Å (Ge–Sn, the film's atom first); contacts within 1.17 times their covalent radii and 0.7 Å of both atoms' shortest: Ge–Sn 7.6 per nm² at 2.72–2.92 Å, Nb–Sn 7.6 per nm² at 2.77–3.26 Å", "structure": {"cell_A": [[0.0, 8.254, 0.0], [-9.556, 0.0, 0.0], [0.0, 0.0, 38.4]], "symbols": "Sn Sn Sn Sn Sn Sn Sn Sn Sn Sn Sn Sn Sn Sn Sn Sn Sn Sn Sn Sn Sn Sn Sn Sn Sn Sn Sn Sn Sn Sn Sn Sn Sn Sn Sn Sn Nb Ge Ge Nb Ge Ge Nb Ge Ge Nb Ge Ge Nb Ge Ge Nb Ge Ge Nb Ge Ge Nb Ge Ge Nb Ge Ge Nb Ge Ge Nb Ge Ge Nb Ge Ge Nb Ge Ge Nb Ge Ge Nb Ge Ge Nb Ge Ge Nb Ge Ge Nb Ge Ge Nb Ge Ge Nb Ge Ge Nb Ge Ge Nb Ge Ge Nb Ge Ge Nb Ge Ge", "substrate_atoms": 36, "positions_from_the_learned_potential_A": [[-6.37, 4.13, 7.06], [-7.16, 6.2, 9.05], [-7.95, 4.13, 11.18], [-5.28, 6.28, 13.22], [-6.41, 4.24, 15.36], [-6.86, 6.46, 17.2], [-4.77, 0.01, 7.06], [-5.56, 2.07, 9.05], [-6.36, 0.0, 11.18], [-3.7, 2.15, 13.23], [-4.8, 0.12, 15.36], [-5.17, 2.3, 17.33], [-3.18, 4.13, 7.06], [-3.97, 6.2, 9.05], [-4.77, 4.13, 11.18], [-2.11, 6.28, 13.22], [-3.27, 4.32, 15.32], [-3.61, 6.45, 17.46], [-1.59, 0.01, 7.06], [-2.38, 2.07, 9.05], [-3.18, 0.0, 11.18], [-0.51, 2.15, 13.22], [-1.65, 0.19, 15.29], [-2.04, 2.35, 17.29], [-9.55, 4.13, 7.06], [-0.79, 6.2, 9.05], [-1.58, 4.13, 11.18], [-8.44, 6.29, 13.22], [-0.11, 4.32, 15.26], [-0.35, 6.49, 17.17], [-7.96, 0.01, 7.06], [-8.75, 2.07, 9.05], [-9.55, 0.0, 11.18], [-6.84, 2.17, 13.21], [-8.02, 0.18, 15.29], [-8.42, 2.39, 17.11], [-2.37, 0.27, 31.12], [-4.74, 7.13, 31.34], [-2.4, 5.8, 31.34], [-3.57, 6.46, 28.89], [-1.14, 7.84, 28.95], [-6.0, 5.08, 28.95], [-5.96, 6.46, 26.64], [-3.59, 7.85, 26.64], [-3.55, 5.07, 26.64], [-2.38, 0.27, 24.36], [-4.77, 7.17, 24.35], [-2.37, 5.74, 24.35], [-3.57, 6.46, 22.08], [-1.16, 7.87, 22.06], [-5.98, 5.06, 22.06], [-5.93, 6.46, 19.84], [-3.57, 7.92, 19.76], [-3.57, 5.01, 19.77], [-7.15, 0.27, 31.12], [-9.52, 7.13, 31.34], [-7.18, 5.8, 31.34], [-8.35, 6.46, 28.89], [-5.92, 7.84, 28.95], [-1.22, 5.08, 28.95], [-1.18, 6.46, 26.64], [-8.37, 7.85, 26.64], [-8.33, 5.07, 26.64], [-7.16, 0.27, 24.36], [-9.55, 7.17, 24.35], [-7.15, 5.75, 24.35], [-8.35, 6.46, 22.08], [-5.93, 7.87, 22.06], [-1.2, 5.06, 22.05], [-1.22, 6.47, 19.84], [-8.34, 7.87, 19.7], [-8.35, 5.07, 19.66], [-4.76, 4.4, 31.12], [-7.13, 3.01, 31.34], [-4.79, 1.67, 31.34], [-5.96, 2.33, 28.89], [-3.53, 3.71, 28.95], [-8.39, 0.96, 28.95], [-8.35, 2.33, 26.64], [-5.98, 3.73, 26.64], [-5.94, 0.94, 26.64], [-4.77, 4.4, 24.36], [-7.16, 3.05, 24.35], [-4.77, 1.62, 24.36], [-5.96, 2.33, 22.08], [-3.54, 3.73, 22.08], [-8.37, 0.92, 22.06], [-8.35, 2.34, 19.88], [-5.97, 3.75, 19.73], [-5.98, 0.91, 19.69], [-9.54, 4.4, 31.12], [-2.35, 3.01, 31.34], [-0.01, 1.67, 31.34], [-1.18, 2.33, 28.89], [-8.31, 3.71, 28.95], [-3.61, 0.96, 28.95], [-3.57, 2.33, 26.64], [-1.21, 3.73, 26.64], [-1.16, 0.94, 26.64], [-9.55, 4.4, 24.36], [-2.38, 3.05, 24.36], [-9.54, 1.62, 24.35], [-1.19, 2.34, 22.08], [-8.33, 3.75, 22.06], [-3.59, 0.94, 22.07], [-3.57, 2.34, 19.83], [-1.16, 3.75, 19.68], [-1.17, 0.92, 19.71]], "relaxed_positions_A": [[-6.37, 4.13, 7.06], [-7.16, 6.2, 9.05], [-7.95, 4.13, 11.18], [-5.36, 6.28, 13.21], [-6.32, 4.22, 15.34], [-6.96, 6.35, 17.27], [-4.77, 0.01, 7.06], [-5.56, 2.07, 9.05], [-6.36, 0.0, 11.18], [-3.77, 2.14, 13.2], [-4.73, 0.14, 15.31], [-5.3, 2.24, 17.4], [-3.18, 4.13, 7.06], [-3.97, 6.2, 9.05], [-4.77, 4.13, 11.18], [-2.17, 6.27, 13.2], [-3.2, 4.31, 15.3], [-3.75, 6.43, 17.46], [-1.59, 0.01, 7.06], [-2.38, 2.07, 9.05], [-3.18, 0.0, 11.18], [-0.6, 2.12, 13.2], [-1.56, 0.18, 15.3], [-2.19, 2.33, 17.33], [-9.55, 4.13, 7.06], [-0.79, 6.2, 9.05], [-1.58, 4.13, 11.18], [-8.5, 6.28, 13.22], [0.0, 4.27, 15.21], [-0.5, 6.38, 17.18], [-7.96, 0.01, 7.06], [-8.75, 2.07, 9.05], [-9.55, 0.0, 11.18], [-6.95, 2.14, 13.23], [-7.97, 0.12, 15.32], [-8.59, 2.31, 17.16], [-2.38, 0.25, 31.16], [-4.74, 7.11, 31.38], [-2.4, 5.78, 31.38], [-3.57, 6.44, 28.93], [-1.15, 7.82, 28.99], [-6.0, 5.06, 28.99], [-5.96, 6.44, 26.68], [-3.6, 7.83, 26.68], [-3.55, 5.05, 26.68], [-2.38, 0.25, 24.39], [-4.77, 7.15, 24.38], [-2.37, 5.73, 24.37], [-3.58, 6.44, 22.1], [-1.16, 7.85, 22.06], [-6.0, 5.03, 22.08], [-5.94, 6.43, 19.88], [-3.58, 7.88, 19.75], [-3.59, 5.0, 19.78], [-7.15, 0.25, 31.16], [-9.52, 7.11, 31.38], [-7.18, 5.78, 31.38], [-8.35, 6.44, 28.93], [-5.92, 7.82, 28.99], [-1.23, 5.06, 28.99], [-1.19, 6.44, 26.68], [-8.37, 7.83, 26.68], [-8.33, 5.05, 26.68], [-7.16, 0.25, 24.4], [-9.55, 7.15, 24.37], [-7.16, 5.73, 24.37], [-8.35, 6.44, 22.09], [-5.95, 7.84, 22.08], [-1.2, 5.03, 22.06], [-1.23, 6.45, 19.87], [-8.34, 7.82, 19.66], [-8.37, 5.04, 19.61], [-4.77, 4.38, 31.16], [-7.13, 2.99, 31.38], [-4.79, 1.66, 31.38], [-5.96, 2.32, 28.93], [-3.53, 3.69, 28.99], [-8.39, 0.94, 28.99], [-8.35, 2.31, 26.68], [-5.99, 3.71, 26.68], [-5.94, 0.92, 26.68], [-4.77, 4.38, 24.4], [-7.17, 3.02, 24.37], [-4.77, 1.61, 24.38], [-5.97, 2.3, 22.1], [-3.55, 3.71, 22.1], [-8.38, 0.89, 22.07], [-8.34, 2.31, 19.92], [-5.96, 3.71, 19.73], [-5.99, 0.89, 19.71], [-9.54, 4.38, 31.16], [-2.35, 2.99, 31.38], [-0.02, 1.66, 31.38], [-1.19, 2.32, 28.93], [-8.31, 3.69, 28.99], [-3.61, 0.94, 28.99], [-3.58, 2.31, 26.68], [-1.21, 3.71, 26.68], [-1.16, 0.92, 26.68], [-9.55, 4.38, 24.4], [-2.38, 3.02, 24.37], [-9.54, 1.6, 24.36], [-1.18, 2.32, 22.08], [-8.34, 3.73, 22.07], [-3.6, 0.92, 22.1], [-3.59, 2.31, 19.9], [-1.17, 3.71, 19.63], [-1.19, 0.91, 19.67]], "largest_force_eV_per_A": 0.041}, "run_times": ["structure search with the learned potential PET-MAD and D3 (108 atoms): 151 s on 16 vCPUs (AMD EPYC).", "r²SCAN+rVV10 relaxation of a slab in our DFT code, 3 runs (36 to 108 atoms): 38 to 284 s each on 16 vCPUs (AMD EPYC, Intel Xeon).", "r²SCAN+rVV10 single point of a slab in our DFT code, 3 runs (36 to 108 atoms): 48 to 497 s each on 16 vCPUs (Intel Xeon)."]}